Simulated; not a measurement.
{"formula": "C14H11BrO2S", "space_group": "P2_1", "property": "effective masses", "method": {"name": "r²SCAN+rVV10 without spin–orbit coupling or phonons, as the bare bands' conductivity masses, averaged over each edge's carriers at 300 K", "program": "The DFT code and BoltzTraP2 26.3.1"}, "notes": ["A carrier's mass is the harmonic mean over directions.", "The distance to the next band is the least at one k-point, among the states within 0.1 eV of the edge.", "A density-of-states mass gives the effective density of states at 300 K, and can lie under the conductivity mass where a band isn't parabolic.", "Values are capped at 50 mₑ. A heavier mass is only rough, and the interpolation's noise can make it far too light.", "Coordinates of k are in the reciprocal axes of the conventional cell.", "The remaining notes are on the crystal's structure and ground state.", "In a crystal of molecules, the gap in r²SCAN+rVV10 was typically 35 to 45% narrower than by G₀W₀ in our tests."], "caution": "Some of these results are doubtful; see the notes after them.", "structure": {"cell": {"a": 3.897, "b": 10.627, "c": 14.573, "beta": 91}, "sites": [["C", "2a", 0.0139, 0, 0.4287], ["C", "2a", 0.0858, 0.9129, 0.3594], ["C", "2a", 0.1185, 0.9756, 0.5181], ["C", "2a", 0.1639, 0.0416, 0.0036], ["C", "2a", 0.196, 0.5398, 0.7535], ["C", "2a", 0.2204, 0.0274, 0.9088], ["C", "2a", 0.264, 0.9366, 0.0515], ["C", "2a", 0.2735, 0.8041, 0.3807], ["C", "2a", 0.304, 0.8666, 0.5412], ["C", "2a", 0.3379, 0.8975, 0.7115], ["C", "2a", 0.3626, 0.9128, 0.8848], ["C", "2a", 0.3816, 0.7826, 0.4699], ["C", "2a", 0.4211, 0.8377, 0.6332], ["C", "2a", 0.4651, 0.8504, 0.7999], ["H", "2a", 0.0337, 0.6224, 0.7426], ["H", "2a", 0.0553, 0.0432, 0.571], ["H", "2a", 0.0573, 0.1251, 0.0344], ["H", "2a", 0.1277, 0.5852, 0.5868], ["H", "2a", 0.1634, 0.9766, 0.7112], ["H", "2a", 0.2446, 0.9197, 0.1243], ["H", "2a", 0.2588, 0.5312, 0.8262], ["H", "2a", 0.336, 0.7392, 0.326], ["H", "2a", 0.4321, 0.5479, 0.715], ["H", "2a", 0.4074, 0.2572, 0.3598], ["H", "2a", 0.4677, 0.1992, 0.5141], ["O", "2a", 0.0148, 0.4267, 0.729], ["O", "2a", 0.3539, 0.2549, 0.1936], ["S", "2a", 0.4286, 0.8237, 0.9827], ["Br", "2a", 0.1247, 0.1634, 0.8289]], "relaxed_in": "r²SCAN+rVV10", "starting_structure": "a measured one from the Crystallography Open Database"}, "values": {"electron_mass_mₑ": 17, "electron_masses_by_direction_mₑ": {"along a": 6.3, "along b": "over 50", "normal to the ab plane": "over 50"}, "electron_density_of_states_mass_mₑ": 10, "effective_density_of_conduction_states_at_300_K_per_cm3": 8.3e+20, "conduction_bottom_at": "zone-boundary point k = (0, 0, 0.5)", "distance_to_the_next_conduction_band_eV": 0.0, "hole_mass_mₑ": 7.4, "hole_masses_by_direction_mₑ": {"along a": 2.5, "along c": "over 50", "along b": "over 50"}, "hole_density_of_states_mass_mₑ": 8.0, "effective_density_of_valence_states_at_300_K_per_cm3": 5.7e+20, "valence_top_at": "Γ", "distance_to_the_next_valence_band_eV": 0.0}, "ground_state": {"method": "r²SCAN+rVV10", "program": "dft", "energy_above_hull_meV_per_atom": 246, "magnetic_order": "none"}, "notes_on_the_results": {"notes": ["The conduction band comes within 0.02 eV of its bottom at Γ too.", "Electrons, whose edge lies at the zone-boundary point k = (0, 0, 0.5): 6.30 mₑ along a, 74 along b and 110 normal to the ab plane, with a harmonic mean of 16.5. Their band comes within 0.02 eV of that edge at Γ, where the gap counts as direct. Their density-of-states mass, with all bands and valleys, is 10.3 mₑ. At the edge's own wavevector, the next band lies 0.04 eV higher. Among the states within 0.1 eV of the edge, that vertical distance falls to zero.", "Holes, whose edge lies at Γ: 2.54 mₑ along a, 150 along c and 160 along b, with a harmonic mean of 7.36. Their density-of-states mass, with all bands and valleys, is 8.01 mₑ. At the edge's own wavevector, the next band lies 0.01 eV lower. Among the states within 0.1 eV of the edge, that vertical distance falls to zero.", "HSE06 puts the valence top at zone-boundary point k = (0, 0, 0.5), so the holes' masses may differ from these."], "on_the_method": {"known_error": "We have no test on crystals of molecules or on bands as narrow as its electrons' and holes', whose masses depend strongly on the functional, and whose real carriers often hop as small polarons."}}, "run_times": {"this_property": ["r²SCAN+rVV10 single point with band energies, 4 runs (58 atoms, 20 k-points): from 37 s (bands at 33 k-points) to 2.2 min (bands at 320 k-points) on 16 vCPUs (Intel Xeon), summing to 6.0 min.", "BoltzTraP2, band interpolation and Boltzmann transport (58 atoms, 6 bands, 94 irreducible k-points): 3 s on 4 vCPUs (AMD EPYC).", "Together these used 96 vCPU-minutes."]}}